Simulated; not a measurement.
{"material": "amorphous Ge₁₅Se₆₇Te₁₈", "family": "infrared chalcogenide glasses", "design": {"base": "Se", "second": "Te", "second_percent": 18, "third": "Ge", "third_percent": 15, "fourth": null, "fourth_percent": 0}, "nominal_atomic_percent": {"Ge": 15.0, "Se": 67.0, "Te": 18.0}, "method": "One cell of this glass, which learned potentials quenched from the melt and DFT then relaxed. One cell's values scatter about the glass's. The melts were cooled under a load, which was chosen to bring six trial glasses near their measured densities. So fast a quench leaves more disorder than a real glass has, and the composition may really crystallise or unmix. VASP then calculated the cells in r²SCAN+rVV10 at one k-point, without spin. A cell counts as relaxed if no force is over 0.15 eV/Å. A learned potential proposes how the ions follow a strain or a field, and directions in which it slides are pinned. That can leave one cell's modulus a fifth too high. The moduli are Voigt's averages, an upper bound. Neighbours are counted within 0.4 Å of the sum of their covalent radii but not across four-membered rings, and their means are over the atoms. The mean bond length averages each kind of bond's median. The formation energy is from the elements' crystals and molecules, whose runs had their own cutoff and k-meshes, with no correction. The electrons' responses are plain r²SCAN's. The spectrum is of independent electrons on a finer mesh, with the empty bands raised by HSE06's shift. Tauc's line is fitted where α is 100,000 to 400,000 per cm. The index is at 1550 nm, from that spectrum alone. The index leaves out the defects' absorption, below the Tauc gap or under 0.25 eV in r²SCAN. A nearly gapless cell's index can be a fifth from the others'.", "check_against_measurements": {"summary": "Against measurements on chalcogenide films and glasses, this method's mean error, and its root-mean-square error in a change, were: density 3% low and 4% (32 cases, and 1 with no value); Young's modulus 14% low and 20% (32 cases); index 7% high and 11% (18 cases); dielectric constant κ 4% high and 24% (8 cases, and 2 with no value); Tauc gap 22% low and 29% (27 cases). Over amorphous materials of all sorts, they were 1% high and 2% for 50 bond lengths, and 1% high and 13% for 53 coordination numbers. Between like materials the Tauc gap did no better than predicting no change. There were too few cases to judge dielectric constant κ. No formation energy or thermal conductivity was compared.", "properties": {"density": {"bar": "met", "least_change_taken_as_resolved": "10%"}, "Young's modulus": {"bar": "missed, with an error in a change of 20%, against a bar of 13% and 44% for predicting no change", "least_change_taken_as_resolved": "22%"}, "refractive index": {"bar": "missed, with an error in a change of 11%, against a bar of 3.5% and 22% for predicting no change", "least_change_taken_as_resolved": "13%"}, "mean bond length": {"bar": "missed, with an error in a change of 2.7% among films, against a bar of 2% and 22% for predicting no change", "least_change_taken_as_resolved": "4%"}, "mean coordination number": {"bar": "missed, with an error in a change of 13% (15% among films), against a bar of 10% and 69% for predicting no change", "least_change_taken_as_resolved": "17%"}}, "failed": {"Tauc gap, between like materials": "an error in a change of 29%, against a bar of 9% and 24% for predicting no change"}}, "atoms_in_the_cell": {"Ge": 15, "Se": 67, "Te": 18}, "density_g_per_cm3": 4.52, "youngs_modulus_gpa": 15.902, "mean_coordination": 2.34, "mean_bond_length_angstrom": 2.453, "formation_energy_ev_per_atom": -0.049, "static_dielectric_constant": 11.614, "refractive_index": 2.87, "tauc_gap_ev": 1.241, "bulk_modulus_gpa": 11.843, "shear_modulus_gpa": 6.23, "electronic_dielectric_constant": 7.821, "hse06_gap_between_levels_at_gamma_ev": 1.393, "failures": [], "structure_from_the_learned_potential": {"cubic_cell_side_angstrom": 14.706, "positions_angstrom": {"Ge": [[9.091, 14.185, 3.092], [13.202, 1.139, 10.153], [2.044, 6.501, 10.133], [9.73, 9.448, 9.107], [1.284, 3.825, 5.203], [14.306, 10.566, 13.452], [4.451, 3.966, 10.678], [7.479, 3.329, 10.917], [8.479, 3.637, 14.294], [10.981, 9.234, 12.564], [1.858, 5.78, 2.259], [8.905, 5.622, 8.499], [4.592, 12.132, 10.578], [8.121, 10.788, 1.827], [14.201, 7.95, 11.065]], "Se": [[10.998, 0.686, 10.722], [1.571, 12.033, 6.233], [3.209, 10.94, 12.154], [10.73, 5.947, 6.973], [7.948, 1.893, 12.754], [11.651, 8.988, 7.797], [0.035, 2.237, 3.861], [1.032, 6.573, 12.272], [8.554, 7.53, 9.929], [6.831, 12.064, 11.281], [6.399, 2.398, 2.164], [9.05, 8.42, 13.772], [2.657, 0.21, 1.867], [7.299, 0.876, 6.121], [13.114, 13.365, 6.219], [3.925, 0.093, 7.502], [6.881, 5.147, 7.261], [8.726, 5.087, 4.036], [3.127, 3.863, 1.759], [10.773, 0.769, 4.181], [6.295, 5.362, 11.337], [10.24, 13.631, 14.271], [8.227, 10.691, 7.739], [14.408, 4.36, 6.938], [3.256, 7.571, 1.569], [10.308, 10.823, 10.934], [9.504, 3.682, 9.735], [3.516, 3.16, 5.636], [8.313, 10.638, 14.161], [0.774, 12.47, 14.251], [4.101, 7.747, 10.23], [6.908, 14.52, 4.025], [12.118, 7.528, 4.142], [10.957, 14.286, 6.21], [14.412, 14.203, 11.437], [3.558, 3.833, 12.886], [5.746, 2.223, 9.715], [7.141, 7.131, 1.893], [13.738, 3.467, 10.536], [9.51, 5.397, 13.158], [12.039, 10.691, 14.152], [0.978, 9.803, 5.805], [6.066, 11.931, 2.278], [1.877, 2.178, 12.844], [12.971, 2.521, 6.838], [1.701, 6.102, 4.601], [14.369, 5.565, 1.306], [10.164, 3.118, 1.187], [4.442, 11.313, 8.359], [7.5, 6.523, 5.502], [12.008, 7.268, 11.668], [14.48, 10.29, 11.116], [14.223, 0.874, 7.991], [12.176, 8.821, 2.179], [8.426, 8.769, 3.021], [13.294, 0.57, 1.212], [6.442, 4.253, 0.695], [2.784, 4.516, 9.08], [3.545, 14.262, 10.776], [0.585, 8.661, 14.511], [10.126, 4.075, 5.674], [6.208, 13.996, 7.411], [9.9, 11.943, 2.934], [3.474, 0.789, 5.336], [0.231, 7.391, 8.866], [3.117, 8.893, 6.326], [8.768, 0.273, 0.859]], "Te": [[14.694, 9.414, 2.151], [4.662, 11.56, 0.097], [4.584, 9.971, 4.508], [6.161, 13.4, 13.342], [1.379, 13.436, 9.663], [1.052, 2.29, 1.477], [4.49, 8.779, 12.518], [3.196, 12.443, 4.308], [12.937, 11.272, 4.696], [10.639, 10.218, 5.732], [14.053, 12.862, 1.641], [6.126, 9.422, 8.654], [11.982, 0.572, 13.4], [12.724, 5.154, 3.266], [10.928, 5.563, 0.78], [4.797, 0.915, 0.719], [14.207, 3.204, 12.972], [5.03, 6.774, 3.317]]}}, "structure_relaxed_by_dft": {"cubic_cell_side_angstrom": 14.718, "positions_angstrom": {"Ge": [[9.094, 14.209, 3.065], [13.365, 1.164, 10.216], [2.038, 6.509, 10.105], [9.707, 9.445, 9.073], [1.216, 3.802, 5.287], [14.279, 10.598, 13.482], [4.406, 3.986, 10.704], [7.446, 3.339, 10.923], [8.475, 3.649, 14.271], [11.001, 9.25, 12.547], [1.883, 5.861, 2.366], [8.837, 5.652, 8.478], [4.602, 12.14, 10.659], [8.176, 10.811, 1.815], [14.227, 8.008, 11.058]], "Se": [[11.098, 0.806, 10.711], [1.608, 11.958, 6.147], [3.217, 10.876, 12.212], [10.669, 5.861, 6.934], [7.921, 1.887, 12.755], [11.59, 8.875, 7.74], [0.011, 2.2, 3.948], [1.082, 6.659, 12.263], [8.588, 7.538, 9.97], [6.842, 11.989, 11.342], [6.351, 2.354, 2.022], [9.088, 8.414, 13.745], [2.692, 0.309, 1.81], [7.261, 1.011, 6.063], [13.027, 13.379, 6.256], [3.916, 0.134, 7.536], [6.769, 5.226, 7.297], [8.655, 4.513, 4.123], [3.154, 3.956, 1.853], [10.718, 0.804, 4.206], [6.27, 5.376, 11.372], [10.335, 13.66, 14.265], [8.252, 10.727, 7.678], [14.337, 4.302, 7.027], [3.18, 7.777, 1.801], [10.329, 10.828, 10.899], [9.458, 3.722, 9.734], [3.481, 3.192, 5.63], [8.351, 10.647, 14.161], [0.767, 12.456, 14.349], [4.095, 7.756, 10.138], [6.899, 14.532, 4.015], [12.068, 7.474, 4.054], [10.871, 14.249, 6.204], [14.461, 14.32, 11.681], [3.488, 3.903, 12.914], [5.699, 2.24, 9.731], [7.152, 7.136, 1.826], [13.82, 3.532, 10.516], [9.564, 5.346, 13.096], [12.006, 10.729, 14.167], [1.171, 9.659, 5.67], [6.15, 12.0, 2.239], [1.764, 2.272, 12.934], [13.003, 2.386, 6.913], [1.559, 6.093, 4.704], [14.417, 5.583, 1.333], [10.166, 3.062, 1.134], [4.424, 11.41, 8.417], [7.535, 6.203, 5.324], [12.06, 7.279, 11.697], [14.468, 10.353, 11.132], [14.418, 0.823, 8.09], [12.053, 8.741, 2.065], [8.422, 8.77, 2.983], [13.359, 0.666, 1.227], [6.411, 4.276, 0.632], [2.766, 4.505, 9.069], [3.612, 14.29, 10.927], [0.543, 8.689, 14.556], [10.199, 3.822, 5.85], [6.252, 14.169, 7.434], [9.949, 11.978, 2.955], [3.467, 0.812, 5.353], [0.239, 7.446, 8.853], [3.333, 8.928, 6.259], [8.783, 0.243, 0.8]], "Te": [[14.549, 9.424, 2.152], [4.685, 11.435, 0.12], [4.82, 10.085, 4.507], [6.235, 13.286, 13.452], [1.406, 13.518, 9.853], [1.029, 2.36, 1.547], [4.526, 8.704, 12.442], [3.254, 12.449, 4.304], [12.998, 11.245, 4.78], [10.671, 10.179, 5.671], [13.929, 12.936, 1.609], [6.129, 9.523, 8.616], [11.93, 0.738, 13.315], [12.748, 5.116, 3.225], [11.082, 5.47, 0.641], [4.777, 0.924, 0.54], [14.153, 3.386, 12.986], [5.092, 6.841, 3.309]]}}, "run_times": ["melt and quench on a learned NEP in LAMMPS, and an anneal on PET-MAD-S 1.6, 6 runs (100 atoms): 627 to 666 s each on 4 vCPUs (Intel Xeon).", "r²SCAN+rVV10 relaxation in VASP, 6 runs (100 atoms): 535 to 1,752 s each on 16 vCPUs (AMD EPYC, Intel Xeon).", "r²SCAN response to a field in VASP, with no result: 3,251 s on 16 vCPUs (Intel Xeon).", "r²SCAN+rVV10 elastic constants in VASP, 6 runs (100 atoms): 818 to 1,882 s each on 16 vCPUs (AMD EPYC, Intel Xeon).", "HSE06 levels in VASP, 4 runs (100 atoms): 155 to 361 s each on 16 vCPUs (AMD EPYC, Intel Xeon).", "r²SCAN optical spectrum in VASP, 4 runs (100 atoms): 382 to 1,138 s each on 16 vCPUs (AMD EPYC, Intel Xeon).", "r²SCAN response to a field in VASP, 3 runs (100 atoms): 1,126 to 4,615 s each on 16 vCPUs (AMD EPYC, Intel Xeon).", "r²SCAN+rVV10 force constants in VASP, 3 runs (100 atoms): 714 to 961 s each on 16 vCPUs (AMD EPYC)."]}